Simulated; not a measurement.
{"formula": "C7H8BiBr3Te", "space_group": "P2_1/c", "property": "Bader charges", "method": {"name": "r²SCAN+rVV10, with Bader's analysis of the density", "program": "our DFT code", "known_error": "In our tests on over 100 crystals, our DFT code's and VASP's mean charges of an element differed by 0.01 e in the median, and by about 0.3 e at most, in perchlorates, where our DFT code's match a calculation with all the electrons."}, "notes": ["Sites are numbered by element in the order of the structure's list, and are given only where an element's atoms differ by 0.05 e or more.", "A Bader charge is not an oxidation state: in a salt it's usually smaller, and in an alloy it also counts how the atoms share the space.", "Our own script averages the atoms' charges, and gives any maximum of the density on a bond between two like atoms of a non-metal or metalloid to those atoms.", "The values leave out spin–orbit coupling.", "The remaining notes are on the crystal's structure and ground state.", "Without spin–orbit coupling, the gap in r²SCAN+rVV10 of a compound of Pb, Bi or Po can be far wider than the real one, as it is in PbTe and Bi₂Te₃.", "With spin–orbit coupling a gap in r²SCAN+rVV10 is usually too narrow, so it needn't be nearer the real one than the gap without."], "caution": "The crystal's structure or ground state is in some doubt; see the notes after the results.", "structure": {"cell": {"a": 8.417, "b": 6.745, "c": 22.68, "beta": 100.33}, "sites": [["Bi", "4e", 0.0197, 0.2437, 0.4475], ["C", "4e", 0.1391, 0.621, 0.3335], ["C", "4e", 0.256, 0.2135, 0.2812], ["C", "4e", 0.2916, 0.0619, 0.2441], ["C", "4e", 0.3389, 0.2223, 0.3401], ["C", "4e", 0.4074, 0.58, 0.7656], ["C", "4e", 0.4558, 0.0814, 0.362], ["C", "4e", 0.4893, 0.5702, 0.8245], ["H", "4e", 0.0372, 0.5275, 0.3148], ["H", "4e", 0.2069, 0.668, 0.2994], ["H", "4e", 0.1657, 0.1775, 0.7635], ["H", "4e", 0.1005, 0.7517, 0.8567], ["H", "4e", 0.2295, 0.0555, 0.198], ["H", "4e", 0.4186, 0.1785, 0.6586], ["H", "4e", 0.4331, 0.698, 0.7363], ["H", "4e", 0.4779, 0.589, 0.0923], ["Te", "4e", 0.2981, 0.0461, 0.8987], ["Br", "4e", 0.1018, 0.6087, 0.1627], ["Br", "4e", 0.1788, 0.0887, 0.069], ["Br", "4e", 0.2378, 0.5829, 0.9815]], "relaxed_in": "r²SCAN+rVV10", "starting_structure": "a measured one from the Crystallography Open Database"}, "values": {"mean_charges_e": {"Bi": 1.34, "C": -0.13, "H": 0.08, "Te": 0.67, "Br": -0.56}, "charges_of_unlike_sites_e": {"C1": -0.39, "C2": -0.01, "C3": -0.04, "C4": -0.39, "C5": -0.05, "C6": -0.02, "C7": -0.03}, "mean_basin_volumes_Å3": {"Bi": 23.5, "C": 11.7, "H": 6.3, "Te": 35.8, "Br": 39.8}}, "ground_state": {"method": "r²SCAN+rVV10", "program": "our DFT code", "energy_above_hull_meV_per_atom": 131, "magnetic_order": "none"}, "notes_on_the_results": {"notes": ["The remaining notes are on the crystal's structure and ground state.", "The ground state's band edges weren't searched for again with spin–orbit coupling, so its gap with that may be too wide."]}, "run_times": {"this_property": ["Our DFT code, r²SCAN+rVV10 single point with Bader charges (80 atoms, 36 k-points): 50 s on 16 vCPUs (AMD EPYC)."]}}